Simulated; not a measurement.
{"formula": "Mg4CdS5", "space_group": "P3m1", "property": "surface energy and band edges", "of": {"face": "(1 0 -1 1)", "terminations": ["S, with Mg at 0.26 Å, half a plane of S at 0.71 Å and Mg at 0.98 Å beneath it as cut", "half a plane of S, with Mg at 0.42 Å, S at 0.69 Å and Mg at 1.11 Å beneath it as cut"]}, "method": {"name": "r²SCAN on a slab", "program": "dft"}, "notes": ["The cut isn't flat, but goes round some atoms.", "The slab's two sides differ, so its energy and stress are their means, and any pair of numbers is in the order of the terminations.", "The slab is bare and stoichiometric. A learned potential (PET-OMat) chose its cut.", "The remaining notes are on the crystal's structure and ground state.", "The gap in r²SCAN is typically 20 to 30% too narrow, by our tests."], "caution": "Some of these results are doubtful; see the notes after them.", "structure": {"cell": {"a": 4.055, "c": 32.621}, "sites": [["Mg", "1a", 0, 0, 0], ["Mg", "1a", 0, 0, 0.1967], ["Mg", "1a", 0, 0, 0.3936], ["Mg", "1a", 0, 0, 0.5905], ["Mg", "1a", 0, 0, 0.7954], ["Mg", "1b", "1/3", "2/3", 0.0983], ["Mg", "1b", "1/3", "2/3", 0.2952], ["Mg", "1b", "1/3", "2/3", 0.4921], ["Cd", "1b", "1/3", "2/3", 0.6916], ["Cd", "1b", "1/3", "2/3", 0.8963], ["S", "1a", 0, 0, 0.1215], ["S", "1a", 0, 0, 0.3184], ["S", "1a", 0, 0, 0.5153], ["S", "1a", 0, 0, 0.72], ["S", "1a", 0, 0, 0.9246], ["S", "1b", "1/3", "2/3", 0.023], ["S", "1b", "1/3", "2/3", 0.2199], ["S", "1b", "1/3", "2/3", 0.4168], ["S", "1b", "1/3", "2/3", 0.6134], ["S", "1b", "1/3", "2/3", 0.8181]], "relaxed_in": "r²SCAN", "starting_structure": "a calculated one from the Alexandria database", "slab": {"atoms": 100, "thickness_A": 17.5, "surface_cell": {"a": 4.05, "b": 32.87, "gamma": 86.5}}}, "values": {"mean_surface_energy_J_per_m2": null, "ionisation_energy_eV": null, "electron_affinity_eV": null}, "ground_state": {"method": "r²SCAN", "program": "dft", "energy_above_hull_meV_per_atom": 21, "magnetic_order": "none"}, "notes_on_the_results": {"notes": ["As cut, the slab has an electric field inside, from a polar cut or from charge that passes between its sides, and it wasn't relaxed. Another termination of this face needn't have one. Such a field tilts a slab's levels, and makes its energy depend on its thickness. So its figures are unreliable, and none is given as a value.", "The cut breaks 6.0 Mg–S (2.46 Å) and 2.3 Cd–S (2.52 to 2.55 Å) bonds per nm², for the two new faces together."], "on_the_method": {"known_error": "None applies, since it gives no value."}}, "run_times": {"this_property": ["The learned potential PET-OMat, first guess at the structure, which DFT may not use (20 atoms): 12 s on 4 vCPUs (AMD EPYC).", "The learned potential PET-OMat, screening and relaxations of candidate slabs, 4 runs (at most 128 atoms): from 89 s (1 face) to 10 min (15 faces) on 16 vCPUs, summing to 18 min.", "r²SCAN single point, 16 runs: from 18 s (60 atoms, 3 k-points, cell with vacuum) to 5.3 min (100 atoms, 28 k-points, cell with vacuum) on 16 vCPUs, summing to 27 min.", "r²SCAN single point, 5 runs (20 atoms): from 25 s (36 k-points) to 51 s (70 k-points) on 4 vCPUs (AMD EPYC), summing to 2.7 min.", "r²SCAN relaxation in a fixed cell, 7 runs (cell with vacuum): from 33 s (60 atoms, 4 k-points, 4 steps) to 3.5 min (100 atoms, 18 k-points, 3 steps) on 16 vCPUs (AMD EPYC), summing to 13 min.", "r²SCAN single point with band energies, 3 runs (cell with vacuum): from 3.0 min (100 atoms, 5 k-points, bands at 15 k-points) to 8.4 min (180 atoms, 3 k-points, bands at 11 k-points) on 16 vCPUs (AMD EPYC), summing to 18 min.", "r²SCAN single point with band energies, 2 runs (20 atoms, bands at 1 k-point): 14 s (25 k-points) and 15 s (36 k-points) on 4 vCPUs (AMD EPYC).", "HSE06 single point with band energies (20 atoms, 36 k-points, bands at 1 k-point): 39 s on 16 vCPUs (AMD EPYC).", "HSE06 single point, 3 runs (cell with vacuum): from 2.4 min (60 atoms, 3 k-points) to 5.6 min (120 atoms, 2 k-points) on 16 vCPUs (AMD EPYC), summing to 13 min.", "Together these used 24 vCPU-hours.", "These runs were for 4 cuts of its faces together."]}}